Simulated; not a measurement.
{"formula": "Zr6In2N", "space_group": "Fm-3m", "property": "surface energy and work function", "of": {"face": "(1 1 0)", "terminations": ["4 Zr, with Zr2In2N at 1.59 Å beneath it as cut", "Zr2In2N, with 4 Zr at 1.59 Å beneath it as cut"]}, "method": {"name": "r²SCAN on a slab", "program": "dft", "known_error": "In our r²SCAN tests on four faces of Fe and Ni, work functions were 0.25 to 1.0 eV too low, and Fe's mean surface energy matched measurement; other magnets' are untested."}, "notes": ["The slab was started in the crystal's magnetic order, and no other was tried at the face.", "The surface stress is rough: in our test on one face of a metal, it went from 0.8 to 1.9 N/m with the mesh and the thickness.", "The slab's two sides differ, so its energy and stress are their means, and any pair of numbers is in the order of the terminations.", "The slab is bare and stoichiometric. A learned potential (PET-OMat) chose its cut and starting positions, from which r²SCAN relaxed it, with its middle held. A reconstruction may have been missed, and no other thickness was tried."], "caution": "The crystal's structure or ground state is in some doubt; see the notes after the results.", "values": {"mean_surface_energy_J_per_m2": 1.81, "work_function_eV": [3.24, 3.62], "mean_tensile_surface_stress_averaged_over_directions_N_per_m": 1.6, "outer_atoms_move_out_from_slab_middle_A": [{"Zr": -0.1}, {"Zr": 0.03, "In": -0.07, "N": -0.15}]}, "structure": {"cell": {"a": 9.006}, "sites": [["Zr", "24e", 0.2526, 0, 0], ["In", "8c", 0.25, 0.25, 0.25], ["N", "4a", 0, 0, 0]], "relaxed_in": "r²SCAN", "starting_structure": "a calculated one from the Alexandria database", "slab": {"atoms": 36, "thickness_A": 12.7, "surface_cell": {"a": 6.37, "b": 9.01, "gamma": 90.0}}}, "ground_state": {"method": "r²SCAN", "program": "dft", "energy_above_hull_meV_per_atom": 79, "magnetic_order": "ferromagnetic", "kind_of_order_is_decided_in_this_method": false}, "notes_on_the_results": {"notes": ["The cut breaks 20.9 Zr–In (3.18 Å), 20.9 Zr–Zr (3.15 to 3.22 Å) and 3.5 Zr–N (2.27 Å) bonds per nm², for the two new faces together.", "Another cut of this face gives 1.83 J/m².", "The remaining notes are on the crystal's structure and ground state.", "The magnetic order is undecided, since the lowest states are too close to rank with confidence. DFT often gives a metal weak moments that the real one lacks, so this one's may not be real."]}, "run_times": {"this_property": ["The learned potential PET-OMat, first guess at the structure, which DFT may not use (9 atoms): 8 s on 4 vCPUs (Intel Xeon).", "The learned potential PET-OMat, screening and relaxations of candidate slabs, 3 runs (at most 96 atoms): from 32 s (1 face) to 55 s (7 faces) on 16 vCPUs, summing to 2.1 min.", "r²SCAN relaxation in a fixed cell, 3 runs (spin-polarised, cell with vacuum): from 50 s (18 atoms, 36 k-points, 6 steps) to 5.1 min (36 atoms, 24 k-points, 9 steps) on 16 vCPUs, summing to 8.8 min.", "r²SCAN relaxation in a fixed cell, 2 runs (27 atoms, 36 k-points, spin-polarised, cell with vacuum, 5 steps): 5.3 to 7.0 min each on 4 vCPUs (Intel Xeon 6975P-C).", "r²SCAN single point, 5 runs (spin-polarised): from 19 s (18 atoms, 81 k-points, cell with vacuum) to 4.5 min (9 atoms, 1,134 k-points) on 16 vCPUs, summing to 12 min.", "r²SCAN single point, 6 runs: from 70 s (9 atoms, 1,215 k-points) to 5.4 min (9 atoms, 1,215 k-points, spin-polarised) on 4 vCPUs, summing to 14 min.", "Together these used 7.7 vCPU-hours.", "These runs were for 4 cuts of its faces together."]}}